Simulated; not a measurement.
{"formula": "TiPtGe", "space_group": "Pnma", "property": "relaxed structure and formation energy", "method": {"name": "r²SCAN", "program": "our DFT code", "known_error": "On alloys and other crystals with few anions or none in our tests, it missed measured formation enthalpies by 0.05 eV per atom and volumes by 1.5% on average. Its competing phases and elements may have used one too. Put on one zero, their energies agreed within 0.13 meV per atom in nine of ten, but about one magnetic run in fifty ended in another state."}, "notes": ["A learned potential took the relaxation's first steps, and DFT finished it. No distortion of lower symmetry was looked for, except any that an order of spins or orbitals brings, so the crystal may be unstable against one.", "The values with spin–orbit coupling rest on a further run, with no atom moved. All the others leave it out. In our tests on six compounds, our DFT code and VASP differed by 0.01 eV per atom on average in the coupling's effect on the formation energy.", "The hull is built from a list of measured and predicted phases of these elements, in the same method. Most of those were relaxed by a learned potential and then loosely by DFT, which in a few left the potential's cell as it was.", "In our tests the cohesive energies of 22 transition metals missed by 0.4 eV per atom on average, and a compound carries its elements' errors in proportion.", "The formation energy is relative to ω-Ti (lower in r²SCAN than its usual form), fcc Pt and diamond Ge."], "caution": "Some of these results are doubtful; see the notes after them.", "values": {"formation_energy_eV_per_atom": -0.843, "energy_above_hull_meV_per_atom": 131, "cohesive_energy_eV_per_atom": 5.59, "band_gap_eV": 0.0, "states_at_fermi_level_per_eV_per_atom": 0.12, "unenhanced_sommerfeld_coefficient_mJ_per_K2_per_mol_of_atoms": 0.29, "density_g_per_cm3": 11.22, "volume_Å3_per_atom": 15.57, "magnetic_order": "none", "formation_energy_with_spin_orbit_eV_per_atom": -0.83, "band_gap_with_spin_orbit_eV": 0.0, "states_at_fermi_level_with_spin_orbit_per_eV_per_atom": 0.12, "dimensions_of_bonding": 3, "is_polar": false, "nearest_neighbours_Å": {"Pt–Ge": 2.44, "Ti–Ge": 2.66}, "neighbours": {"Ti": "5 Ge (1 at 2.66, 2 at 2.67 and 2 at 2.83 Å), 6 Pt (2 at 2.95, 3 at 2.97 and 1 at 3.09 Å) and 4 Ti (2 at 3.36 and 2 at 3.38 Å)", "Pt": "4 Ge (1 at 2.44, 2 at 2.49 and 1 at 2.60 Å), 2 Pt at 2.86 Å and 6 Ti (2 at 2.95, 3 at 2.97 and 1 at 3.09 Å) [distorted cuboctahedron]", "Ge": "4 Pt (1 at 2.44, 2 at 2.49 and 1 at 2.60 Å) and 5 Ti (1 at 2.66, 2 at 2.67 and 2 at 2.83 Å)"}, "shortest_distances_of_other_pairs_Å": {"Ge–Ge": 3.74}, "lowest_mixture_of_other_formulas": [{"formula": "Ti5Ge4", "space_group": "Pnma", "share_of_atoms": 0.364, "formation_energy_eV_per_atom": -0.737, "structure_is_from": "the Materials Project"}, {"formula": "Ti3Pt5", "space_group": "Ibam", "share_of_atoms": 0.35, "formation_energy_eV_per_atom": -1.021, "structure_is_from": "the Materials Project"}, {"formula": "Pt2Ge3", "space_group": "Pnma", "share_of_atoms": 0.286, "formation_energy_eV_per_atom": -0.408, "structure_is_from": "the Materials Project"}], "energy_above_that_mixture_meV_per_atom": -101}, "structure": {"cell": {"a": 6.406, "b": 3.88, "c": 7.516}, "sites": [["Ti", "4c", 0.0314, 0.25, 0.1819], ["Pt", "4c", 0.1458, 0.25, 0.5648], ["Ge", "4c", 0.2451, 0.25, 0.8788]], "relaxed_in": "r²SCAN", "before_relaxation": {"source": "a calculated one from the Materials Cloud three-dimensional crystals database, as copied in the data set Massive Atomic Diversity", "space_group": "Pnma", "cell": {"a": 6.331, "b": 3.865, "c": 7.485}, "sites": [["Ti", "4c", 0.0327, 0.25, 0.1833], ["Pt", "4c", 0.1461, 0.25, 0.5632], ["Ge", "4c", 0.2431, 0.25, 0.8784]]}}, "notes_on_the_results": {"notes": ["The states at the Fermi level are averaged over about 0.1 eV. Its bands overlap so little that this average may be what gives it most of them, so they and the Sommerfeld coefficient are only rough.", "The crystal lies 131 meV per atom above another structure of this formula, one from the Materials Project in space group F-43m. That structure has a formation energy of −0.974 eV per atom and 17.5 Å³ per atom, and is listed with 3 atoms in its primitive cell. On its own mesh of k-points, that structure's gap is 1.1 eV in r²SCAN. The Materials Project or the COD lists a sample in that space group.", "The relaxed crystal is itself among the listed phases, one built by analogy with a form of TiPdGe.", "No lower state came from starting with parallel spins.", "It has no gap, as the valence and conduction bands overlap, by at least 0.19 eV.", "With spin–orbit coupling it has no gap, as the valence and conduction bands overlap by at least 0.13 eV. Without it there is none, as they overlap by at least 0.19 eV. The two overlaps come from different k-points, so a change in them needn't all be the coupling's.", "Its bands, in r²SCAN, touch or overlap only slightly, and that functional can close a real gap."]}, "run_times": {"relaxation_and_ground_state": ["The learned potential PET-MAD, first guess at the structure, which DFT may not use (12 atoms): 12 s on 4 vCPUs (Intel Xeon).", "Our DFT code, r²SCAN single point, 5 runs (12 atoms): from 10 s (54 k-points, spin-polarised) to 25 s (168 k-points, spin-polarised, light settings) on 4 vCPUs, summing to 89 s.", "Our DFT code, r²SCAN relaxation (12 atoms, 224 k-points, 5 steps): 35 s on 4 vCPUs (Intel Xeon 6975P-C).", "Our DFT code, r²SCAN single point with band energies, 4 runs (12 atoms, 240 k-points): from 16 s (bands at 10 k-points) to 71 s (bands at 683 k-points) on 4 vCPUs (Intel Xeon), summing to 2.4 min.", "Our DFT code, r²SCAN single point with density of states (12 atoms, 108 k-points, 864-point k-mesh for the density of states): 45 s on 4 vCPUs (Intel Xeon Platinum 8259CL).", "Our DFT code, r²SCAN+SOC single point with density of states (12 atoms, 108 k-points, 864-point k-mesh for the density of states): 4 s on one H100 GPU.", "Our DFT code, r²SCAN+SOC single point with band energies (12 atoms, 108 k-points, bands at 14 k-points): 73 s on 4 vCPUs (Intel Xeon Platinum 8488C).", "Together these used 27 vCPU-minutes and 4 s of an H100."]}}